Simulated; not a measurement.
{"formula": "KHgCoCl6", "space_group": "C2", "property": "refractive index and optical absorption", "method": {"name": "r²SCAN+U+rVV10 by independent particles, moved to HSE06's gap, without excitons, local fields, phonons or spin–orbit coupling", "program": "dft", "known_error": "We have no test on magnets, and in our tests on 54 other crystals with direct gaps over 1.2 eV, it missed the refractive index measured below the gap by 3% on average."}, "notes": ["In a magnet one shift for all transitions is crude, and those within an ion's own shell, which colour many such crystals, are missing. Local fields would lower the index and the absorption most for light polarised perpendicular to its layers. In our tests on four layered semiconductors, that index less the one within the layers was 0.2 to 0.6 too high, so a large birefringence may be half the real one, and a small one many times too small or of the wrong sign. If p, d or f levels of Hg form a band edge, spin–orbit coupling mixes them, which can brighten a weak or forbidden transition, though not one that parity forbids, and can shrink the spread between polarisations.", "The onsets share the error of HSE06's gap. In our tests on 44 magnetic insulators of 3d metals, HSE06 missed the measured gap, mostly an edge of absorption, by 0.7 eV on average, and was usually too wide.", "The remaining notes are on the crystal's structure and ground state.", "In our tests on five chlorides and bromides, the gap in r²SCAN with a U was up to 1.5 eV too narrow.", "r²SCAN+U+rVV10 can choose the wrong magnetic order, or give one to a crystal that really has none."], "structure": {"cell": {"a": 5.129, "b": 15.742, "c": 6.99, "beta": 106.19}, "sites": [["K", "2a", 0, 0, 0], ["Hg", "2b", 0, 0.3332, 0.5], ["Co", "2b", 0, 0.592, 0.5], ["Cl", "4c", 0.1266, 0.5026, 0.296], ["Cl", "4c", 0.1004, 0.8286, 0.25], ["Cl", "4c", 0.1645, 0.1587, 0.304]], "relaxed_in": "r²SCAN+U+rVV10 (U = 2.3 eV on Co)", "starting_structure": "a calculated one from the Alexandria database"}, "values": {"refractive_index_at_long_wavelengths": 1.79, "electronic_permittivity": 3.19, "refractive_index_at_589_nm": 1.91, "refractive_index_at_589_nm_by_polarisation": {"at 27° from c": 1.76, "along b": 1.92, "at 44° from a": 2.03}, "birefringence_at_long_wavelengths": 0.217, "birefringence_at_589_nm": 0.274, "abbe_number": null, "onset_of_direct_absorption_at_1_per_μm_eV": 2.49, "onset_above_band_gap_eV": 0.17, "onset_of_direct_absorption_at_10_per_μm_eV": 2.76, "direct_absorption_at_589_nm_per_μm": 0, "efficiency_of_an_ideal_solar_cell_0.5_μm_thick_by_direct_absorption_percent": 12.5}, "ground_state": {"method": "r²SCAN+U+rVV10", "program": "dft", "energy_above_hull_meV_per_atom": 89, "magnetic_order": "antiferromagnetic"}, "notes_on_the_results": {"notes": ["Every transition is moved up by 1.05 eV, which makes the least direct gap 2.38 eV, as in HSE06. The band gap in HSE06 is 2.32 eV, and without phonons nothing is absorbed between the two.", "The transition across r²SCAN+U+rVV10's least direct gap is forbidden or nearly so: its Kane energy 2|p|²/m is under 0.01 eV. No transition at that point up to 3.0 eV higher has a mean Kane energy of 1 eV.", "Some polarisation reaches 1 per μm at 2.47 eV, and at 2.64 eV all of them do, a spread of 0.17 eV. The first polarisation lies along b and the last at 4° from c, 90° apart.", "Up to 9 eV, the mean ε₂, smoothed by 0.1 eV, has 6 peaks, of which the lowest in energy and the most prominent are 1.7 at 3.2 eV, 1.5 at 6.1 eV, 1.4 at 6.6 eV and 2.4 at 7.5 eV.", "The mean index rises by 0.2313 from 656 to 486 nm, for an Abbe number of 3.9, which doesn't count, since the crystal absorbs at or near those wavelengths.", "Sunlight (AM1.5G) offers 8.7 mA/cm² above the band gap of 2.32 eV, of which a film 500 nm thick on a mirror, with no reflection at its front, absorbs 6.7 by direct transitions. With only the radiative loss of a perfect absorber with that gap, a film's efficiency would be 12.5%."]}, "run_times": {"this_property": ["HSE06 single point (18 atoms, 16 k-points, spin-polarised): 57 s on 32 vCPUs (Intel Xeon).", "r²SCAN+U+rVV10 single point with independent-particle optics (18 atoms, 80 k-points, 193 bands, k·p interpolation between the k-points, spin-polarised): 2.6 min on 16 vCPUs (Intel Xeon).", "r²SCAN+U+rVV10 single point with independent-particle optics (18 atoms, 80 k-points, 1 k-point for the optics, 39 empty bands, spin-polarised): 3.9 min on 16 vCPUs (Intel Xeon).", "Together these used 2.2 vCPU-hours."]}}